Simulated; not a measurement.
{"formula": "Sr2MgZn2", "space_group": "P4/mbm", "property": "plasma frequency and Fermi velocity", "method": {"name": "r²SCAN", "program": "The DFT code and BoltzTraP2 26.3.1", "known_error": "In our tests on 28 metals, its plasma frequencies missed the measured ones by 13% in the median and were mostly too high, most of all in the magnets Fe and FeSn, at 1.7 and 2.6 times the measured."}, "notes": ["BoltzTraP2 interpolated the bands from 8381 irreducible k-points. The sums over the Fermi surface are at 300 K, without spin–orbit coupling. The plasma frequency is Drude's, unscreened. All electrons are taken to have one mean free path λ, which isn't calculated. Correlations that make electrons heavier are left out."], "caution": "The crystal's structure or ground state is in some doubt; see the notes after the results.", "structure": {"cell": {"a": 8.195, "c": 4.421}, "sites": [["Sr", "4g", 0.1848, 0.6848, 0], ["Mg", "2b", 0, 0, 0.5], ["Zn", "4h", 0.3899, 0.8899, 0.5]], "relaxed_in": "r²SCAN", "starting_structure": "a calculated one from the Alexandria database"}, "values": {"plasma_frequency_eV": 4.03, "rms_fermi_velocity_1e5_m_per_s": 4.55, "resistivity_times_mean_free_path_1e-16_ohm_m2": 15.9, "lowest_plasma_frequency_eV": 3.77, "highest_plasma_frequency_eV": 4.5, "resistivity_times_mean_free_path_along_best_axis_1e-16_ohm_m2": 13.5, "resistivity_times_mean_free_path_along_worst_axis_1e-16_ohm_m2": 17.5}, "ground_state": {"method": "r²SCAN", "program": "dft", "energy_above_hull_meV_per_atom": 50, "magnetic_order": "none"}, "notes_on_the_results": {"notes": ["The plasma frequency is 3.77 eV in the ab plane and 4.50 along c, with a root mean square of 4.03. On their own k-mesh, these sums have 0.89 states per eV and atom at the Fermi level.", "The resistivity times λ is 17.5 × 10⁻¹⁶ Ω m² in the ab plane and 13.5 along c, with a harmonic mean of 15.9.", "The remaining notes are on the crystal's structure and ground state.", "Another structure of this formula, one from Alexandria in space group C2/c, lies 41 meV per atom below the crystal."]}, "run_times": {"this_property": ["r²SCAN single point with band energies (10 atoms, 160 k-points, bands at 36 k-points): 19 s on 4 vCPUs (Intel Xeon).", "r²SCAN single point with band energies, 16 runs (10 atoms, 160 k-points): from 12 s (bands at 84 k-points) to 53 s (bands at 2,095 k-points) on 16 vCPUs (Intel Xeon), summing to 8.5 min.", "BoltzTraP2, band interpolation and Boltzmann transport, 6 runs (10 atoms): from 7 s (9 bands, 36 irreducible k-points) to 88 s (10 bands, 3,120 irreducible k-points) on 4 vCPUs (Intel Xeon), summing to 2.5 min.", "BoltzTraP2, band interpolation and Boltzmann transport (10 atoms, 10 bands, 8,381 irreducible k-points): 5.7 min on 32 vCPUs (AMD EPYC).", "Together these used 5.5 vCPU-hours."]}}